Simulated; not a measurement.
{"formula": "PtCr2O8", "space_group": "C2/m", "property": "one free layer's structure and bands, and the energy to peel it off the crystal", "method": {"name": "r²SCAN+rVV10, with HSE06 for the gap that is marked so", "program": "dft", "known_error": "In our tests its exfoliation energies lay within the wide scatter of measurements for three crystals and 35% under the one measurement for a fourth, the gaps of 11 monolayers were on average a fifth narrower than tunnelling spectra give on a substrate (which itself narrows them), and the ionisation energies of three dichalcogenides were within 0.15 eV of the usual values on a substrate, so that with the narrow gaps their affinities came out 0.4 to 0.6 eV too large, while wide-gap BN's ionisation energy was 1.5 eV too small. Those tests were all without HSE06."}, "notes": ["Here k is in the reciprocal vectors of the layer's cell.", "The layer's other figures leave out spin–orbit coupling.", "The shortest contact between the crystal's layers is O–O.", "The layer was relaxed with about 14 Å of vacuum between its images, keeping its symmetry, and wasn't tested for distortions or unstable vibrations. Its cell is converged to about 0.3% by its stress, with any steps made between relaxations in fixed cells.", "The space group and the ground state are the bulk crystal's, as are the sizes of the errors in the later notes, though their warnings about the method hold for the layer too."], "caution": "Some of these results are doubtful; see the notes after them.", "values": {"exfoliation_energy_meV_per_Å2": 20.1, "exfoliation_energy_meV_per_atom": 42, "layer_band_gap_eV": 1.12, "layer_gap_is_direct": false, "layer_least_direct_gap_eV": 1.45, "layer_valence_top_at": "k = (0.5, 0)", "layer_conduction_bottom_at": "a point near k = (0.21, −0.21)", "layer_band_gap_hse06_eV": 2.26, "layer_band_gap_with_spin_orbit_eV": 1.12, "layer_ionisation_energy_eV": 8.11, "layer_electron_affinity_eV": 6.99, "layer_magnetic_order": "none", "layer_thickness_between_outermost_nuclei_Å": 5.79, "layer_strain_when_freed_percent": {"least": -0.6, "greatest": -0.5}, "layer_spacing_in_the_crystal_Å": 5.97, "shortest_contact_between_layers_Å": 2.79}, "structure": {"free_layer": {"layer_group_in_its_standard_setting": "c2/m11", "cell": {"a": 4.992, "b": 4.992, "gamma": 113.4}, "columns": ["element", "x", "y", "height_Å"], "atoms": [["Pt", 0.0, 0.0, 0.0], ["Cr", 0.362, 0.638, -1.512], ["Cr", 0.638, 0.362, 1.512], ["O", 0.277, 0.723, -2.893], ["O", 0.2276, 0.2691, -1.42], ["O", 0.7309, 0.7724, -1.42], ["O", 0.2323, 0.7677, -0.243], ["O", 0.7677, 0.2323, 0.243], ["O", 0.2691, 0.2276, 1.42], ["O", 0.7724, 0.7309, 1.42], ["O", 0.723, 0.277, 2.893]], "relaxed_in": "r²SCAN+rVV10"}, "bulk_crystal": {"cell": {"a": 8.384, "b": 5.516, "c": 5.968, "beta": 88.48}, "sites": [["Pt", "2a", 0, 0, 0], ["Cr", "4i", 0.3583, 0, 0.2491], ["O", "4i", 0.2307, 0, 0.04], ["O", "4i", 0.2732, 0, 0.4844], ["O", "8j", 0.0238, 0.251, 0.7658]], "relaxed_in": "r²SCAN+rVV10", "starting_structure": "a calculated one, made by putting other elements into a structure from the Materials Project or the Crystallography Open Database and relaxing it with the learned potential PET-OMat"}}, "ground_state": {"method": "r²SCAN+rVV10", "program": "dft", "energy_above_hull_meV_per_atom": 27, "magnetic_order": "none"}, "notes_on_the_results": {"notes": ["Where the edges lie is less sure than the gap, since other valleys may come close.", "In HSE06, by the DFT code, at the same positions and without spin–orbit coupling, the layer's gap is 2.26 eV, indirect by 0.31 eV. The crystal's gap in HSE06 is 2.11 eV.", "In the DFT code's r²SCAN+rVV10, the layer's gap is 1.12 eV with spin–orbit coupling and 1.12 eV without.", "The remaining notes are on the crystal's structure and ground state.", "In our tests on compounds of Rh, Ir, Pd, Pt or Au with oxygen or a halogen, so narrow a gap in r²SCAN+rVV10 was typically 45 to 65% narrower than HSE06's, which may itself be too wide."]}, "run_times": {"this_property": ["r²SCAN+rVV10 single point, 5 runs (11 atoms): from 9 s (25 k-points, cell with vacuum) to 12 s (252 k-points) on 4 vCPUs (AMD EPYC), summing to 52 s.", "r²SCAN+rVV10 single point, 4 runs (11 atoms, 252 k-points): 7 to 8 s each on 16 vCPUs (AMD EPYC), summing to 30 s.", "r²SCAN+rVV10 relaxation in a fixed cell, 4 runs (11 atoms, 36 k-points, cell with vacuum, 5 steps): 7 to 8 s each on 16 vCPUs (AMD EPYC), summing to 31 s.", "r²SCAN+rVV10 single point with band energies, 4 runs (11 atoms, cell with vacuum): from 9 s (25 k-points, bands at 56 k-points) to 11 s (24 k-points, bands at 80 k-points) on 16 vCPUs (AMD EPYC), summing to 38 s.", "r²SCAN+rVV10 single point with band energies, 2 runs (11 atoms, bands at 17 k-points, cell with vacuum): 10 s (25 k-points) and 12 s (24 k-points) on 4 vCPUs (AMD EPYC).", "HSE06 single point with band energies (11 atoms, 50 k-points, bands at 6 k-points): 30 s on 32 vCPUs (AMD EPYC).", "HSE06 single point with band energies (11 atoms, 147 k-points, bands at 6 k-points): 27 s on 16 vCPUs (AMD EPYC).", "r²SCAN+rVV10+SOC single point with band energies (11 atoms, 16 k-points, bands at 15 k-points, cell with vacuum): 13 s on 16 vCPUs (AMD EPYC).", "Together these used 58 vCPU-minutes."]}}